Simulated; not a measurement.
{"material": "amorphous Al₇₅Ge₂₀Zr₅ oxide", "nominal_atomic_percent": {"Al": 28.57, "Ge": 7.62, "O": 61.9, "Zr": 1.9}, "how_its_cells_were_made": "The learned potential PET-MAD-S 1.6 cooled 6 melts of about 98 atoms (starting temperature 3100 to 3600 K) at 68 to 80 K/ps, with its pressure corrected to DFT's, to 45% of their starting temperature, and then to 300 K in a few ps. VASP, in r²SCAN+rVV10 without spin, then relaxed each glass's atoms and volume at 0 K. Springs kept the hot anions from pairing. So fast a quench leaves more disorder than a real glass has, and the composition may really crystallise or unmix.", "cell": "Number 6 of 6. One cell's values scatter about the glass's.", "atoms_in_the_cell": {"Al": 28, "Ge": 8, "O": 60, "Zr": 1}, "structure": {"method": "A learned potential's quench, last relaxed in r²SCAN+rVV10 by our DFT code.", "cubic_cell_side_angstrom": 10.107, "positions_angstrom": {"Al": [[7.57, 4.61, 5.21], [5.07, 2.44, 4.84], [0.14, 6.81, 1.87], [7.84, 8.88, 0.74], [6.17, 7.89, 8.43], [7.63, 2.81, 9.05], [3.56, 8.74, 5.6], [5.51, 0.15, 7.2], [1.15, 0.55, 6.89], [0.09, 4.87, 9.88], [1.36, 9.37, 0.48], [2.44, 5.08, 7.32], [2.36, 3.16, 5.22], [7.63, 5.06, 2.03], [5.67, 4.83, 8.15], [9.33, 9.82, 2.56], [0.24, 6.03, 5.21], [2.04, 3.06, 2.01], [7.39, 2.17, 6.06], [8.34, 5.34, 7.78], [6.81, 1.79, 1.91], [8.33, 0.0, 8.07], [0.48, 7.44, 7.81], [2.31, 7.61, 3.28], [6.42, 9.67, 4.39], [5.01, 3.61, 0.63], [6.93, 6.93, 3.75], [9.65, 1.96, 1.11]], "Ge": [[2.16, 2.7, 8.57], [3.72, 0.59, 3.14], [9.12, 9.09, 5.38], [4.21, 0.81, 0.1], [3.11, 5.76, 0.78], [2.94, 8.28, 8.6], [4.41, 5.64, 5.32], [10.01, 2.34, 4.35]], "O": [[7.56, 0.04, 2.05], [6.35, 8.24, 0.06], [4.34, 9.73, 1.63], [5.29, 0.47, 8.89], [1.06, 1.73, 5.56], [8.75, 9.38, 9.52], [2.62, 1.41, 2.04], [1.58, 4.38, 8.77], [4.27, 5.33, 7.09], [6.08, 5.97, 5.03], [8.86, 5.57, 6.08], [8.04, 2.02, 0.47], [9.63, 6.28, 8.62], [0.13, 7.66, 6.05], [3.97, 4.06, 4.72], [1.01, 1.44, 8.38], [3.5, 7.46, 0.02], [0.8, 6.58, 3.59], [2.17, 6.81, 7.7], [4.53, 8.25, 7.78], [3.44, 2.43, 9.69], [2.47, 9.46, 6.83], [8.87, 4.03, 8.94], [8.91, 3.1, 5.43], [3.53, 6.61, 2.37], [2.83, 9.91, 9.68], [5.12, 9.47, 5.63], [1.11, 8.53, 9.03], [6.57, 3.67, 1.83], [3.39, 4.11, 1.63], [8.96, 8.11, 1.9], [9.17, 1.84, 2.88], [7.02, 4.15, 6.99], [3.44, 1.73, 4.57], [2.86, 3.15, 7.0], [7.91, 1.65, 7.76], [6.49, 6.41, 2.05], [7.77, 0.5, 5.21], [5.57, 1.05, 3.53], [5.24, 1.87, 1.09], [1.53, 4.91, 5.79], [0.22, 0.37, 1.21], [1.28, 3.31, 3.65], [5.77, 8.33, 3.38], [9.67, 9.85, 6.92], [2.99, 9.21, 3.92], [6.97, 9.15, 7.48], [8.12, 5.47, 3.69], [1.43, 8.23, 1.82], [5.64, 1.74, 6.4], [0.7, 3.21, 0.83], [9.13, 5.46, 1.2], [6.77, 6.26, 8.26], [4.51, 5.18, 9.88], [3.36, 7.04, 5.02], [0.01, 9.68, 4.1], [1.34, 5.85, 0.76], [6.63, 3.19, 4.64], [7.76, 8.21, 4.7], [6.04, 3.49, 9.23]], "Zr": [[5.05, 7.8, 1.57]]}}, "density": {"method": "The volume that VASP's r²SCAN+rVV10 gave after the learned potential's quench.", "known_error": "It was 4% from the measured density (root mean square) in 45 oxide glasses and dense films.", "g_per_cm3": 3.84}, "thermal_conductivity": {"method": "Calculated by the harmonic theory of Allen and Feldman, in r²SCAN+rVV10 without spin, by our plane-wave PAW DFT code. That relaxed the cell's atoms again at its volume, to 0.003 eV/Å, and found its force constants by perturbation theory, at 500 eV and Γ. They were interpolated to 4×4×4 wavevectors, with the long-ranged forces of the Born charges. A mode's diffusivity sums its couplings to the others by the heat flux, and we gave that sum's delta function a Gaussian's standard deviation of 1.5 meV, which is four spacings of the lower half of the modes. The modes have Bose–Einstein statistics, and the structure is frozen at every temperature. Anharmonicity, the long free paths of sound waves, any electrons' heat and a film's interfaces are left out.", "known_error": "It usually reads low, and it failed its check on films. For about 55 bulk oxide glasses at room temperature, it gave a median 0.8 of the measured value, and 0.65 to 1.1 for eight in ten. About a quarter of those were measured as diffusivities, which we multiplied by our own heat capacities. For 19 oxide and nitride films the median was 0.8 too, but that range was 0.5 to 1.6, and it predicted the changes between one laboratory's films no better than assuming none. In–Zn and In–Ga–Zn oxides read 0.45 to 0.75, and no oxide of Hf or Zr could be checked. Other temperatures are nearly unchecked, and the cold values can be much lower still, as Si₃N₄'s was at 100 K.", "at_300_k_w_per_m_k": 1.33, "along_x_y_and_z_at_300_k_w_per_m_k": [1.3, 1.37, 1.31], "by_temperature_w_per_m_k": {"100 K": 0.523, "150 K": 0.82, "200 K": 1.04, "250 K": 1.21, "300 K": 1.33, "400 K": 1.48, "500 K": 1.57, "600 K": 1.63}}, "dielectric_response": {"method": "Perturbation theory in r²SCAN+rVV10 by our DFT code, on a shifted 2×2×2 mesh, with the ions' part from the harmonic modes at Γ. One soft mode can dominate that part in a cell.", "known_error": "These weren't themselves checked against measurements. In 356 oxide cells both constants were a median 2% above those of a method in VASP, whose static constant erred by about 25% against measured oxides. That one was 1.6 to 1.8 times too high for five of nine films with much La or Zr, and only 0.4 to 0.6 of the four highest measured constants, those of Nb₂O₅, SrTa₂O₆, LaLuO₃ and a bismuth borate.", "electronic_dielectric_constant": 3.09, "static_dielectric_constant": 9.82, "mean_born_charges_e": {"Al": 2.89, "Ge": 3.54, "O": -1.9, "Zr": 4.62}}, "run_times": ["r²SCAN+rVV10 relaxation, perturbation theory with a field and Allen–Feldman sums in our DFT code (97 atoms): 395 s on 16 vCPUs (AMD EPYC)."]}